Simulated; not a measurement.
{"material": "amorphous Ti₃₈Nb₃₆Ge₂₆ oxide", "family": "optical oxide films and glasses", "design": {"base": "Ti", "second": "Ge", "second_percent": 26, "third": "Nb", "third_percent": 36, "fourth": null, "fourth_percent": 0}, "nominal_atomic_percent": {"Ge": 8.18, "Nb": 11.32, "O": 68.55, "Ti": 11.95}, "method": "One cell of this glass, which learned potentials quenched from the melt and DFT then relaxed. One cell's values scatter about the glass's. Springs kept the hot anions from pairing. So fast a quench leaves more disorder than a real glass has, and the composition may really crystallise or unmix. VASP then calculated the cells in r²SCAN+rVV10 at one k-point, without spin. A cell counts as relaxed if no force is over 0.15 eV/Å. A learned potential proposes how the ions follow a strain or a field, and directions in which it slides are pinned. That can leave one cell's modulus a fifth too high. The moduli are Voigt's averages, an upper bound. Neighbours are counted within 1.32 times the cation's usual distance to its three nearest anions, and their means are over the cations. The mean bond length averages each kind of bond's median. The formation energy is from the elements' crystals and molecules, whose runs had their own cutoff and k-meshes, with no correction. The electrons' responses are plain r²SCAN's. The spectrum is of independent electrons on a finer mesh, with the empty bands raised by HSE06's shift. Tauc's line is fitted where α is 30,000 to 200,000 per cm, and no gap is given where it ends well below the cells' lowest transitions. The index is at 633 nm, from ε∞ in a finite field, with that spectrum's dispersion.", "check_against_measurements": {"summary": "Against measurements on dense films and bulk glasses of oxides and oxynitrides, this method's mean error, and its root-mean-square error in a change, were: density 1% low and 5% (45 cases); Young's modulus 18% low and 21% (29 cases); index 1% high and 3% (34 cases); dielectric constant κ 3% low and 37% (76 cases); Tauc gap 13% low and 23% (31 cases, and 1 with no value). Over amorphous materials of all sorts, they were 1% high and 2% for 50 bond lengths, and 1% high and 13% for 53 coordination numbers. No formation energy or thermal conductivity was compared.", "properties": {"density": {"bar": "met", "least_change_taken_as_resolved": "12%"}, "Young's modulus": {"bar": "missed, with an error in a change of 21% (23% among films), against a bar of 11% and 64% for predicting no change", "least_change_taken_as_resolved": "26%"}, "refractive index": {"bar": "missed, with an error in a change of 4.1% among films, against a bar of 3.5% and 19% for predicting no change", "least_change_taken_as_resolved": "7%"}, "dielectric constant κ": {"bar": "missed, with an error in a change of 37% (45% among films), against a bar of 15% and 90% for predicting no change", "least_change_taken_as_resolved": "57%"}, "Tauc gap": {"bar": "missed, with an error in a change of 23%, against a bar of 9% and 39% for predicting no change", "least_change_taken_as_resolved": "26%"}, "mean bond length": {"bar": "missed, with an error in a change of 2.7% among films, against a bar of 2% and 22% for predicting no change", "least_change_taken_as_resolved": "4%"}, "mean coordination number": {"bar": "missed, with an error in a change of 13% (15% among films), against a bar of 10% and 69% for predicting no change", "least_change_taken_as_resolved": "17%"}}}, "atoms_in_the_cell": {"Ge": 8, "Nb": 12, "O": 70, "Ti": 12}, "density_g_per_cm3": 4.028, "youngs_modulus_gpa": 72.979, "mean_coordination": 5.375, "mean_bond_length_angstrom": 1.918, "formation_energy_ev_per_atom": -2.711, "static_dielectric_constant": 18.495, "refractive_index": 2.087, "tauc_gap_ev": 4.299, "bulk_modulus_gpa": 59.364, "shear_modulus_gpa": 28.175, "electronic_dielectric_constant": 4.144, "hse06_gap_between_levels_at_gamma_ev": 3.952, "failures": [], "structure_from_the_learned_potential": {"cubic_cell_side_angstrom": 11.186, "positions_angstrom": {"Ge": [[1.52, 0.5, 2.482], [9.823, 9.353, 0.189], [6.333, 3.116, 4.779], [1.935, 5.808, 0.139], [1.545, 1.618, 8.353], [4.097, 3.488, 8.398], [10.271, 7.863, 8.768], [10.098, 6.709, 1.613]], "Nb": [[3.168, 2.013, 5.041], [9.089, 4.989, 4.645], [4.203, 4.771, 3.017], [8.524, 3.318, 1.707], [0.394, 3.738, 1.839], [7.02, 9.137, 9.791], [2.197, 9.367, 8.454], [0.442, 8.095, 5.39], [5.591, 8.212, 1.873], [6.279, 11.002, 3.497], [8.107, 7.423, 6.711], [7.351, 4.576, 7.79]], "O": [[3.578, 3.092, 3.347], [6.973, 10.74, 9.214], [7.347, 5.39, 9.552], [10.325, 3.699, 5.373], [1.767, 6.626, 6.099], [2.027, 3.354, 5.517], [1.424, 11.068, 8.518], [10.022, 3.789, 0.353], [5.256, 8.994, 0.061], [0.896, 7.9, 8.591], [0.917, 4.16, 3.452], [7.565, 3.655, 5.904], [7.426, 3.939, 0.336], [3.724, 8.426, 4.944], [0.616, 4.875, 7.218], [10.061, 10.912, 0.931], [10.221, 2.438, 2.485], [6.656, 8.879, 3.268], [0.023, 0.207, 3.312], [5.1, 10.721, 4.904], [7.871, 3.877, 3.474], [1.301, 8.174, 3.734], [8.082, 9.074, 0.253], [10.884, 8.1, 0.773], [0.094, 2.233, 7.638], [10.238, 9.4, 9.667], [8.995, 3.725, 8.578], [4.977, 4.513, 1.328], [4.072, 3.262, 10.125], [2.868, 0.697, 3.532], [9.773, 5.13, 2.667], [1.569, 2.184, 10.012], [10.118, 7.812, 6.97], [3.017, 9.459, 10.183], [3.13, 2.152, 7.739], [3.78, 8.931, 2.188], [8.348, 10.692, 3.461], [10.86, 6.156, 4.803], [3.715, 0.855, 0.285], [8.088, 1.562, 1.662], [4.889, 2.471, 5.66], [1.432, 2.027, 1.532], [8.288, 8.063, 8.606], [9.191, 7.837, 2.645], [2.257, 4.194, 0.897], [2.717, 5.785, 3.836], [9.021, 5.4, 6.73], [3.208, 7.486, 8.471], [10.128, 6.187, 9.346], [3.401, 4.907, 7.678], [8.904, 6.22, 0.432], [8.282, 6.744, 4.76], [3.044, 7.071, 0.391], [4.779, 5.847, 10.019], [6.384, 6.792, 0.86], [5.573, 4.633, 4.258], [6.51, 1.666, 3.807], [0.48, 5.77, 1.221], [2.569, 0.47, 5.95], [5.416, 10.797, 1.941], [1.587, 5.428, 9.679], [1.91, 10.444, 1.318], [7.608, 8.903, 5.812], [5.648, 8.162, 8.928], [3.825, 9.863, 7.539], [4.776, 6.81, 2.864], [6.669, 6.225, 7.1], [1.595, 9.25, 6.358], [5.819, 3.516, 8.042], [10.155, 9.087, 4.786]], "Ti": [[9.099, 5.029, 10.306], [10.393, 3.79, 7.241], [2.842, 2.447, 0.031], [4.271, 7.605, 9.965], [3.59, 10.283, 0.659], [8.539, 8.732, 4.01], [3.525, 10.079, 5.812], [3.092, 7.696, 3.508], [9.61, 0.541, 2.45], [6.021, 5.259, 11.178], [2.044, 6.049, 8.014], [1.161, 5.062, 5.217]]}}, "structure_relaxed_by_dft": {"cubic_cell_side_angstrom": 11.181, "positions_angstrom": {"Ge": [[1.536, 0.482, 2.486], [9.829, 9.366, 0.186], [6.332, 3.174, 4.707], [1.933, 5.788, 0.134], [1.574, 1.608, 8.362], [4.102, 3.499, 8.425], [10.276, 7.863, 8.786], [10.077, 6.68, 1.611]], "Nb": [[3.197, 2.049, 5.01], [9.05, 4.979, 4.647], [4.158, 4.817, 2.999], [8.493, 3.268, 1.69], [0.375, 3.724, 1.862], [6.991, 9.163, 9.808], [2.188, 9.345, 8.402], [0.427, 8.086, 5.392], [5.591, 8.279, 1.863], [6.334, 11.019, 3.483], [8.107, 7.397, 6.768], [7.346, 4.553, 7.786]], "O": [[3.596, 3.099, 3.321], [6.977, 10.745, 9.169], [7.38, 5.367, 9.555], [10.34, 3.72, 5.376], [1.761, 6.609, 6.104], [2.034, 3.36, 5.532], [1.436, 11.052, 8.502], [9.989, 3.74, 0.364], [5.244, 9.026, 0.024], [0.906, 7.864, 8.616], [0.914, 4.141, 3.472], [7.569, 3.702, 5.863], [7.356, 3.892, 0.364], [3.674, 8.469, 4.886], [0.604, 4.87, 7.241], [10.103, 10.904, 0.967], [10.194, 2.422, 2.519], [6.675, 8.869, 3.286], [0.05, 0.204, 3.356], [5.182, 10.716, 4.917], [7.827, 3.864, 3.461], [1.259, 8.182, 3.719], [8.083, 9.106, 0.267], [10.85, 8.054, 0.718], [0.128, 2.214, 7.616], [10.245, 9.426, 9.651], [9.003, 3.706, 8.564], [4.949, 4.61, 1.319], [4.052, 3.284, 10.157], [2.902, 0.676, 3.529], [9.766, 5.094, 2.684], [1.562, 2.169, 10.032], [10.115, 7.802, 6.983], [3.008, 9.451, 10.152], [3.158, 2.146, 7.767], [3.748, 8.947, 2.128], [8.362, 10.692, 3.504], [10.84, 6.159, 4.809], [3.714, 0.861, 0.315], [8.083, 1.5, 1.664], [4.903, 2.528, 5.635], [1.42, 2.017, 1.547], [8.285, 8.046, 8.639], [9.209, 7.829, 2.649], [2.248, 4.185, 0.931], [2.671, 5.826, 3.78], [9.01, 5.416, 6.752], [3.213, 7.463, 8.466], [10.134, 6.184, 9.374], [3.407, 4.899, 7.661], [8.856, 6.155, 0.46], [8.267, 6.718, 4.758], [3.042, 7.062, 0.363], [4.818, 5.84, 9.977], [6.36, 6.867, 0.819], [5.534, 4.695, 4.243], [6.45, 1.692, 3.755], [0.462, 5.74, 1.212], [2.646, 0.484, 5.953], [5.477, 10.703, 1.931], [1.593, 5.376, 9.673], [1.867, 10.431, 1.291], [7.612, 8.855, 5.824], [5.654, 8.172, 8.904], [3.83, 9.812, 7.512], [4.753, 6.862, 2.83], [6.649, 6.204, 7.14], [1.559, 9.244, 6.379], [5.825, 3.487, 8.053], [10.133, 9.086, 4.802]], "Ti": [[9.117, 5.005, 10.296], [10.403, 3.752, 7.248], [2.834, 2.446, 0.057], [4.288, 7.597, 9.946], [3.548, 10.269, 0.607], [8.526, 8.695, 4.03], [3.601, 10.11, 5.779], [3.052, 7.73, 3.448], [9.637, 0.528, 2.49], [6.042, 5.294, 11.174], [2.045, 6.041, 8.007], [1.118, 5.038, 5.232]]}}, "run_times": ["melt and quench on the learned potential PET-MAD-S 1.6 (with VASP's single points, to correct its pressure), 6 runs (98 to 102 atoms): 4,888 to 8,259 s each on 4 vCPUs (AMD EPYC, Intel Xeon).", "r²SCAN+rVV10 relaxation in VASP, 6 runs (98 to 102 atoms): 801 to 4,302 s each on 16 vCPUs (AMD EPYC, Intel Xeon).", "r²SCAN response to a field in VASP, 4 runs (98 to 102 atoms): 2,058 to 2,855 s each on 16 vCPUs (AMD EPYC, Intel Xeon).", "r²SCAN+rVV10 force constants in VASP, 4 runs (98 to 102 atoms): 1,522 to 2,235 s each on 16 vCPUs (AMD EPYC, Intel Xeon).", "r²SCAN+rVV10 elastic constants in VASP, 6 runs (98 to 102 atoms): 1,863 to 3,617 s each on 16 vCPUs (AMD EPYC, Intel Xeon).", "HSE06 levels in VASP, 4 runs (98 to 102 atoms): 302 to 402 s each on 16 vCPUs (AMD EPYC, Intel Xeon).", "r²SCAN optical spectrum in VASP, 4 runs (98 to 102 atoms): 947 to 1,424 s each on 16 vCPUs (AMD EPYC, Intel Xeon)."]}